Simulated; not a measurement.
{"formula": "RbBC4N4", "space_group": "I4_1/a", "property": "refractive index and optical absorption", "method": {"name": "r²SCAN by independent particles, moved to HSE06's gap, without excitons, local fields, phonons or spin–orbit coupling", "program": "dft", "known_error": "In our tests on 54 crystals with direct gaps over 1.2 eV, it missed the refractive index measured below the gap by 3% on average, while Abbe numbers were about a quarter too high, and absorption near the edge was often only half the measured."}, "notes": ["The onsets share the error of HSE06's gap. In our tests on 19 crystals other than halides to which it gave over 6 eV, HSE06 missed the measured gap, mostly an edge of absorption, by 0.65 eV on average, and was usually too narrow.", "Coordinates of k are in the reciprocal axes of the conventional cell.", "The remaining notes are on the crystal's structure and ground state.", "The gap in r²SCAN is typically 20 to 30% too narrow, by our tests."], "structure": {"origin_choice": 2, "cell": {"a": 7.118, "c": 14.642}, "sites": [["Rb", "4a", 0, 0.25, 0.125], ["B", "4b", 0, 0.25, 0.625], ["C", "16f", 0.109, 0.1023, 0.6863], ["N", "16f", 0.1902, 0.493, 0.2709]], "relaxed_in": "r²SCAN", "starting_structure": "a measured one from the Crystallography Open Database"}, "values": {"refractive_index_at_long_wavelengths": 1.55, "electronic_permittivity": 2.39, "refractive_index_at_589_nm": 1.56, "refractive_index_at_589_nm_by_polarisation": {"across c": 1.57, "along c": 1.55}, "birefringence_at_long_wavelengths": 0.018, "birefringence_at_589_nm": 0.019, "abbe_number": 50, "onset_of_direct_absorption_at_1_per_μm_eV": 7.94, "onset_above_band_gap_eV": 0.06, "onset_of_direct_absorption_at_10_per_μm_eV": 8.06, "direct_absorption_at_589_nm_per_μm": 0, "efficiency_of_an_ideal_solar_cell_0.5_μm_thick_by_direct_absorption_percent": 0.0}, "ground_state": {"method": "r²SCAN", "program": "dft", "energy_above_hull_meV_per_atom": 393, "magnetic_order": "none"}, "notes_on_the_results": {"notes": ["Every transition is moved up by 1.17 eV, which makes the least direct gap 7.91 eV, as in HSE06. The band gap in HSE06 is 7.87 eV, and without phonons nothing is absorbed between the two.", "The transition across r²SCAN's least direct gap, at a point near k = (0.02, 0.53, 0), is weak: its Kane energy 2|p|²/m is 0.03 eV, as a mean over polarisations (0.04 across c and 0.00 along c). The first transition at that point whose mean Kane energy is 1 eV or more lies 0.44 eV higher.", "The polarisations' onsets lie close together: their spread, from where one reaches 1 per μm to where all do, is 0.02 eV.", "Up to 15 eV, the mean ε₂, smoothed by 0.1 eV, has peaks of 8.1 at 8.9 eV, 2.2 at 10.8 eV and 3.4 at 13.5 eV."]}, "run_times": {"this_property": ["HSE06 single point with band energies (20 atoms, 16 k-points, bands at 4 k-points): 12 s on 16 vCPUs (AMD EPYC).", "r²SCAN single point with independent-particle optics, 2 runs (20 atoms, 4×4×4 k-mesh): 12 s (1 k-point for the optics, 53 empty bands) and 2.2 min (84 empty bands, k·p interpolation between the k-points) on 4 vCPUs (AMD EPYC 9R45).", "Together these used 13 vCPU-minutes."]}}